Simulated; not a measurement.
{"film": "amorphous In–Ga oxide (In:Ga = 3:1)", "defect": "an oxygen vacancy", "method": "Plane-wave PAW DFT in VASP 6.6.1, with the potentials In_d, Ga_d_GW, Zn, O and H, at 450 eV, in a periodic amorphous cell of about 72 metal atoms, made self-consistent at the one k-point (¼, ¼, ¼). Each run begins with a rough one in PBEsol, which in a charged cell gives a BRMIX warning, as it starts from neutral atoms. Every run is a single point at a structure that r²SCAN relaxed in our DFT code, in a cell that a learned potential had quenched. A defect's structure is a minimum from a search about one site. It needn't be the lowest there, nor its charge the stable one. The cell has one defect for about 100 O, and a uniform background cancels any charge. Its O are matched to the perfect film's by the least movement, which also names any vacant site, and a distance from the defect is from the nearest of that site and its H. r²SCAN and LAK are meta-GGAs, and HSE06 is a screened hybrid. A shift is a core electron's binding energy, as XPS sees it, less its element's mean in the perfect cell. An initial-state shift has no hole, and is that of the depth of r²SCAN's 1s level, for the metals too. A shift with the hole comes from the cost in total energy of taking an electron from one atom's O 1s, In 3d, Ga 2p or Zn 2p shell and out of the cell, while the valence electrons relax, without spin, and the atoms and the other core electrons are held. That cost less the 1s level's depth is set against its mean over eight O, or two atoms of that metal, drawn at random from the perfect cell, and the difference is added to the initial-state shift. A defect's cell is aligned with the perfect one on the levels of the half of the atoms that lie furthest from the defect. The atoms described are any hydroxyl's O, the nearest metal to any H on metal and, where electrons are trapped, the nearby metal or pair of metals whose spheres gain most s electrons in r²SCAN. Beside an H, those must also match the metals that hold the electrons in our DFT code. If that leaves no O or no metal, the most changed one is added, which is that within 4 Å whose 1s level the defect moves most, up or down. In, Ga and Zn count as bonded to O within 2.65, 2.35 and 2.5 Å, and to H within 2.45, 2.2 and 2.25, and H to O within 1.3.", "film's_making": "The film is modelled by 8 cubic, periodic and stoichiometric cells of 180 atoms, with no surface and no hydrogen of their own. A learned potential cooled each from a melt, at 10 K/ps from 1,900 to 700 K, at no pressure. r²SCAN relaxed the cells to zero pressure, though a cube keeps a shear stress of about 1 GPa, and aged them: it put a vacancy (neutral, and +2) or a proton at each O, or a hydride beside each metal atom, relaxed, undid that and relaxed again, and kept any form that was over 0.04 eV lower with no O–O or metal–metal bond. A wider search can still find lower ones. A sputtered or ALD film isn't made so, and its structure may differ.", "known_errors": "An initial-state shift can have the wrong sign beside a defect: in our first 450 or so defects, r²SCAN's hole added 0.4 to 1.0 eV at a hydroxyl, and took 0.3 to 1.0 eV from a metal with trapped electrons, 0.2 ± 0.1 from a hydride's metal and 0.1 ± 0.2 from an O beside a vacancy. Beside a charged defect that was alone, with no free carriers, the shifts would be roughly 0.2 eV higher for each positive charge and lower for each negative one, which can be 100% of them, and that isn't added. The few drawn atoms leave the zero of the shifts with a hole unsure by about 0.04 eV, or 8% of a shift of 0.5 eV. In five defects' cells, a cutoff of 600 eV or four k-points moved r²SCAN's shifts by at most 0.01 eV, or 2% of their mean size. Between gases, such shifts were within about 5% of those of PySCF with all electrons, though each metal had only two or three gases. No larger cell was tried, and no second code has repeated a film.", "lab_check": "Against hydroxyls' measured O 1s shifts in eight crystalline hydroxides and oxyhydroxides, r²SCAN's were 14% (0.16 eV) off on average, mostly too small, which passes our bar of 25%. LAK's and HSE06's were 12% off. In amorphous InGaZnO₄, ZnGa₂O₄ and ZnAl₂O₄, seven separations of O 1s from a metal's line, less the same in that metal's own oxide, were 92% (0.23 eV) off in r²SCAN, which misses that bar, though the sources themselves scatter by 0.1 to 0.3 eV. The shifts of metal–metal bonds in GaSe and InSe had the right sign and were 33% too small, but are too few for a test. No shift at a vacancy or a hydride was checked.", "series": "XPS shifts: oxygen vacancies in amorphous In–Ga oxide (In:Ga = 3:1)", "cell": {"name": "cell 1, site 87", "atoms_with_no_defect": "In54 Ga18 O108", "side_Å": 13.27, "film's_density_g/cm³": 6.51}, "charge": "0", "metals_about_the_vacant_site_in_the_perfect_film": "In2Ga", "atoms_within_4_Å_of_the_defect_or_described_below,_by_their_numbers_in_this_cell,_xyz_in_Å": "the vacant site: 0.00 0.00 0.00; Ga 68: -1.12 1.13 -0.27; In 2: -1.00 -1.65 -0.30; In 1: 1.09 -0.51 2.32; O 117: 0.86 -2.23 -1.18; O 136: 0.16 -2.36 1.56; In 49: 1.50 -0.69 -2.35; O 139: -0.61 2.88 0.18; O 163: -1.79 1.13 -2.11; O 85: 1.53 1.54 2.26; O 144: -2.87 1.31 0.50; O 116: -2.84 -1.32 0.66; O 137: 2.79 -1.16 1.13; O 174: 1.19 1.25 -2.95; O 86: 3.17 1.35 -0.87; O 106: -0.54 -0.01 3.58; O 78: -1.82 -1.85 -2.53; In 13: 2.01 -3.05 0.48; In 38: 0.40 3.33 2.03", "about_this_form": ["In r²SCAN this form's highest filled level lies 0.3 to 0.7 eV under the conduction edge. ", "The perfect film here is a lower form of the cell, to which the search for this defect led, though the drawn atoms are the first form's."], "atoms": [{"line": "O 1s of atom 106", "is": "the most changed O within 4 Å", "neighbours_(and_how_many_O_each_metal_has)": "Ga at 1.83 Å (4 O), In at 2.12 Å (5 O), In at 2.14 Å (6 O)", "from_the_defect_Å": 3.62, "in_the_perfect_film": "Ga at 1.91 Å (5 O), In at 2.23 Å (6 O), In at 2.25 Å (6 O), In at 2.36 Å (5 O)", "moved_from_there_Å": 0.31, "initial-state_shift_in_r²SCAN_eV": -0.12, "of_which_the_change_from_the_perfect_film_eV": -0.54, "shift_with_the_hole_eV": {"r²SCAN": -0.04, "LAK": -0.02, "HSE06": -0.06}}, {"line": "Ga 2p of atom 68", "is": "a metal with a share of the trapped electrons", "neighbours": "O at 1.88, 1.92 and 1.96 Å; nearest metal In at 2.78 Å", "from_the_defect_Å": 1.61, "in_the_perfect_film": "O at 1.83, 1.83, 1.86 and 1.88 Å; nearest metal In at 3.25 Å", "moved_from_there_Å": 0.3, "s_electrons_gained_in_r²SCAN": 0.11, "initial-state_shift_in_r²SCAN_eV": 0.09, "of_which_the_change_from_the_perfect_film_eV": 0.14, "shift_with_the_hole_eV": {"r²SCAN": -0.49, "LAK": -0.54, "HSE06": -0.51}}, {"line": "In 3d of atom 2", "is": "a metal with a share of the trapped electrons", "neighbours": "O at 2.11, 2.13, 2.23, 2.31 and 2.38 Å; nearest metal Ga at 2.78 Å", "from_the_defect_Å": 1.95, "in_the_perfect_film": "O at 2.12, 2.14, 2.14, 2.17, 2.27 and 2.32 Å; nearest metal Ga at 3.01 Å", "moved_from_there_Å": 0.19, "s_electrons_gained_in_r²SCAN": 0.05, "initial-state_shift_in_r²SCAN_eV": 0.13, "of_which_the_change_from_the_perfect_film_eV": 0.2, "shift_with_the_hole_eV": {"r²SCAN": -0.3, "LAK": -0.33, "HSE06": -0.37}}], "other_atoms_within_4_Å": {"columns": "the atom (and its neighbours), its distance from the defect in Å, its initial-state shift in r²SCAN, and the change in that from the perfect film, in eV", "rows": ["In 1 (5 O, was 6 O) 2.62 0.04 -0.05", "O 117 (In3) 2.66 0.10 0.12", "O 136 (In4) 2.83 0.21 0.08", "In 49 (4 O) 2.87 0.46 -0.09", "O 139 (In2Ga) 2.95 -0.12 -0.02", "O 163 (InGa2) 2.99 0.32 -0.19", "O 85 (In3) 3.13 -0.48 -0.03", "O 144 (In2Ga2, was In2Ga) 3.19 0.28 0.04", "O 116 (InGa2) 3.20 -0.33 -0.13", "O 137 (In4) 3.23 -0.01 0.06", "O 174 (In2Ga) 3.41 0.40 0.11", "O 86 (In2Ga) 3.56 -0.13 0.06", "O 78 (In3Ga) 3.63 0.46 -0.12", "In 13 (6 O) 3.68 -0.06 0.06", "In 38 (6 O, was 5 O) 3.92 0.07 0.09"]}, "initial-state_shifts_in_r²SCAN_of_the_cell's_107_O": {"mean_change_from_the_perfect_film_of_the_12_within_4_Å_eV": -0.05, "greatest_eV": {"here": 0.97, "at_the_same_sites_in_the_perfect_film": 0.95}, "number_over_+0.8_eV": {"here": 2, "at_the_same_sites_in_the_perfect_film": 2}}, "mean_seconds_for_one_hole_on_16_vCPUs,_with_the_last_two_starting_from_r²SCAN's_orbitals": {"the start in PBEsol": 246, "r²SCAN": 397, "LAK": 604, "HSE06": 2290}, "run_times": ["r²SCAN ground state, with core levels and field gradients, in VASP, 2 runs (179 to 180 atoms): 702 to 870 s each on 16 vCPUs (AMD EPYC, Intel Xeon).", "single points with a core hole in r²SCAN, then LAK, then HSE06, in VASP, 3 runs (179 atoms): 2,866 to 3,929 s each on 16 vCPUs (AMD EPYC, Intel Xeon).", "LAK ground state, with core levels and field gradients, in VASP (179 atoms): 1,841 s on 16 vCPUs (AMD EPYC).", "HSE06 ground state, with core levels and field gradients, in VASP (179 atoms): 3,658 s on 16 vCPUs (AMD EPYC)."]}